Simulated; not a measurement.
{"formula": "C11H10ClN3O", "space_group": "P-1", "property": "effective masses", "method": {"name": "r²SCAN+rVV10 without spin–orbit coupling or phonons, as the bare bands' conductivity masses, averaged over each edge's carriers at 300 K", "program": "The DFT code and BoltzTraP2 26.3.1"}, "notes": ["A carrier's mass is the harmonic mean over directions.", "The distance to the next band is the least at one k-point, among the states within 0.1 eV of the edge.", "A density-of-states mass gives the effective density of states at 300 K, and can lie under the conductivity mass where a band isn't parabolic.", "Values are capped at 50 mₑ. A heavier mass is only rough, and the interpolation's noise can make it far too light.", "Coordinates of k are in the reciprocal axes of the conventional cell.", "The remaining notes are on the crystal's structure and ground state.", "In a crystal of molecules, the gap in r²SCAN+rVV10 was typically 35 to 45% narrower than by G₀W₀ in our tests."], "structure": {"cell": {"a": 5.359, "b": 6.518, "c": 14.823, "alpha": 85.07, "beta": 79.57, "gamma": 89.37}, "sites": [["C", "2i", -0.0053, 0.125, 0.3429], ["C", "2i", 0.1534, 0.7014, 0.6689], ["C", "2i", 0.1766, 0.0854, 0.4052], ["C", "2i", 0.2103, 0.5208, 0.615], ["C", "2i", 0.2757, 0.4387, 0.1123], ["C", "2i", 0.324, 0.8889, 0.3977], ["C", "2i", 0.3402, 0.3956, 0.8111], ["C", "2i", 0.337, 0.647, 0.0966], ["C", "2i", 0.4016, 0.6038, 0.7942], ["C", "2i", 0.408, 0.3128, 0.1673], ["C", "2i", 0.4725, 0.2693, 0.8659], ["H", "2i", 0.1046, 0.3839, 0.6483], ["H", "2i", 0.1292, 0.3752, 0.0811], ["H", "2i", 0.1593, 0.553, 0.5476], ["H", "2i", 0.1861, 0.3308, 0.7845], ["H", "2i", 0.1931, 0.7581, 0.4136], ["H", "2i", 0.3644, 0.1502, 0.1797], ["H", "2i", 0.412, 0.4842, 0.6068], ["H", "2i", 0.4226, 0.8788, 0.3269], ["H", "2i", 0.4207, 0.1086, 0.8807], ["H", "2i", 0.4593, 0.8801, 0.4446], ["O", "2i", 0.2104, 0.2118, 0.4585], ["N", "2i", 0.0304, 0.0041, 0.7227], ["N", "2i", 0.1785, 0.9222, 0.7752], ["N", "2i", 0.2558, 0.7362, 0.7432], ["Cl", "2i", 0.177, 0.8068, 0.0269]], "relaxed_in": "r²SCAN+rVV10", "starting_structure": "a measured one from the Crystallography Open Database"}, "values": {"electron_mass_mₑ": 5.4, "electron_masses_by_direction_mₑ": {"at 4° from [1−10]": 2.4, "at 21° from [11−1]": 11, "at 13° from [111]": 18}, "electron_density_of_states_mass_mₑ": 6.1, "effective_density_of_conduction_states_at_300_K_per_cm3": 3.8e+20, "conduction_bottom_at": "near k = (0.42, −0.11, 0.3)", "distance_to_the_next_conduction_band_eV": 0.01, "hole_mass_mₑ": 26, "hole_masses_by_direction_mₑ": {"at 20° from [1−11]": 14, "at 18° from [110]": 36, "at 14° from [1−1−1]": "over 50"}, "hole_density_of_states_mass_mₑ": 12, "effective_density_of_valence_states_at_300_K_per_cm3": 1.1e+21, "valence_top_at": "zone-boundary point k = (0.5, 0.5, 0.5)", "distance_to_the_next_valence_band_eV": 0.01}, "ground_state": {"method": "r²SCAN+rVV10", "program": "dft", "energy_above_hull_meV_per_atom": 303, "magnetic_order": "none"}, "notes_on_the_results": {"notes": ["The conduction band comes within 0.02 eV of its bottom at the zone-boundary point k = (0.5, 0, 0.5) too.", "Holes, whose edge lies at the zone-boundary point k = (0.5, 0.5, 0.5): 14.4 mₑ at 20° from [1−11], 36.0 at 18° from [110] and 58 at 14° from [1−1−1], with a harmonic mean of 26.3. Their density-of-states mass, with all bands and valleys, is 12.5 mₑ. At the edge's own wavevector, the next band lies 0.15 eV lower. Among the states within 0.1 eV of the edge, that vertical distance falls to about 0.01 eV.", "The remaining notes are on the crystal's structure and ground state.", "Its volume ends 6% smaller than in the measured structure from which it began. The calculation leaves out thermal and zero-point expansion."], "on_the_method": {"known_error": "We have no test on crystals of molecules or on bands as narrow as its electrons' and holes', whose masses depend strongly on the functional, and whose real carriers often hop as small polarons."}}, "run_times": {"this_property": ["r²SCAN+rVV10 single point with band energies, 6 runs (52 atoms, 24 k-points): from 7 s (bands at 20 k-points) to 39 s (bands at 320 k-points) on 16 vCPUs (AMD EPYC), summing to 2.2 min.", "BoltzTraP2, band interpolation and Boltzmann transport (52 atoms, 8 bands, 347 irreducible k-points): 6 s on 4 vCPUs (AMD EPYC).", "Together these used 35 vCPU-minutes."]}}